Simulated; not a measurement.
{"formula": "ScIr4Ga3", "space_group": "P4/mmm", "property": "orbital make-up of the electronic states", "method": {"name": "r²SCAN, with Löwdin's projections of the states", "program": "our DFT code", "known_error": "In our tests on 61 crystals, our DFT code and VASP agreed within 0.05 eV on a centre and 1 point on a share nine times in ten, but another choice of orbitals often changes a share by 10 to 60% of itself, and typically moves a centre by 0.1 eV, or by 0.3 for an early metal's d and 0.7 for a metal's p."}, "notes": ["Our DFT code projects the states on free atoms' orbitals, made orthogonal by Löwdin's method, and our own script averages over energy, so counts and shares are approximate.", "A shell's centre is the mean energy of the middle 80% of its filled states, over all its element's atoms, and its marks are the means around their 10% and 90% points. Its count includes its share of the bonds, so a formally empty shell has one too.", "Energies are from the Fermi level, and states are counted down to −12 eV, or −17 for Sc 3d, Ga 4s and Ga 4p. A shell may have gaps between its marks, so its centre is a mean and needn't be a level. Weight in a distant band can pull a mark far out, and the centre too.", "Densities of states are of both spins, and are converged to about 5%, except beside narrow peaks and in dips. Those at the Fermi level are averaged over about 0.1 eV, so beside a steep edge they take in its tail.", "The rest of the states lies in shells that aren't named, such as most elements' outer s, or in no orbital, as between the atoms. Most metals' empty p shells aren't projected on, so their neighbours' counts and shares take in part of that weight.", "The d shell of Sc is wide enough to take in part of the neighbours' states, so its weight in the filled states and at the Fermi level can be too high.", "These states are calculated without spin–orbit coupling, which would split Ir 5d."], "values": {"filled_shells": {"Sc 3d": {"electrons_per_atom": 1.9, "centre_eV": -3.37, "lower_mark_eV": -6.6, "upper_mark_eV": -1.2}, "Ir 5d": {"electrons_per_atom": 8.1, "centre_eV": -3.28, "lower_mark_eV": -5.8, "upper_mark_eV": -1.5}, "Ga 4s": {"electrons_per_atom": 1.0, "centre_eV": -8.32, "lower_mark_eV": -10.8, "upper_mark_eV": -4.4}, "Ga 4p": {"electrons_per_atom": 2.2, "centre_eV": -4.9, "lower_mark_eV": -8.9, "upper_mark_eV": -1.8}}, "states_at_the_fermi_level_per_eV_per_atom": 0.22, "mean_states_per_eV_per_atom_in_ranges_from_the_fermi_level": {"−1.5 to 0 eV": 0.36, "−0.3 to 0 eV": 0.24, "0 to 0.3 eV": 0.25, "0 to 1.5 eV": 0.42}, "shares_at_the_fermi_level_percent": {"Ir 5d": 62, "Ga 4p": 15, "Sc 3d": 7, "Ga 4s": 6, "the rest": 11}, "states_at_the_fermi_level_per_eV_per_atom_of_its_element": {"Sc 3d": 0.12, "Ir 5d": 0.28, "Ga 4s": 0.033, "Ga 4p": 0.086}}, "structure": {"cell": {"a": 4.228, "c": 6.463}, "sites": [["Sc", "1a", 0, 0, 0], ["Ir", "4i", 0, 0.5, 0.2645], ["Ga", "1b", 0, 0, 0.5], ["Ga", "1c", 0.5, 0.5, 0], ["Ga", "1d", 0.5, 0.5, 0.5]], "relaxed_in": "r²SCAN", "starting_structure": "a calculated one from the Alexandria database"}, "ground_state": {"method": "r²SCAN", "program": "our DFT code", "energy_above_hull_meV_per_atom": 0, "magnetic_order": "none"}, "notes_on_the_results": {"notes": ["Within 1.5 eV of the Fermi level the density of states, per eV and atom and averaged over about 0.1 eV, is highest (0.93) at the lower end of that range. Within 1.5 eV of the Fermi level it is lowest (0.19) at −0.60 eV."]}, "run_times": {"this_property": ["Our DFT code, r²SCAN single point with density of states (8 atoms, 486 k-points, 2,560-point k-mesh for the density of states): 13 s on 16 vCPUs (AMD EPYC)."]}}